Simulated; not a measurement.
{"series": "Responses to fields and strains: AlN with 3 X on cation sites and 1 cation vacancy, in a cell of 48 formula units, as a film at 0% strain", "what_changes": "the element X", "about": "These values are gathered from the members' own records, and the series may have further members that aren't given here. A pair of members is compared in the methods that have both. The methods disagree on it if two put it in opposite orders, each by more than any stated margin, and it's otherwise too close to tell if one is within that margin. Signs are counted likewise. A percentage is null where the mean size is within the margin. Agreement between methods doesn't show that they're right.", "quantities": [{"quantity": "the wurtzite phase's static permittivity along c", "methods_and_checks": ["DFT, for one domain at 0 K, from structures that the learned potential PET-MAD proposed. Each functional has its own relaxations. Against measurements, the static permittivity of stress-free cells in r²SCAN+rVV10 had errors of −35 to +15% (9 values) in AlN and its alloys."], "members": [{"member": "Hf", "r²SCAN+rVV10": 10.02, "r²SCAN": 10.02, "PBEsol": 10.75, "LDA": 10.49}, {"member": "Zr", "r²SCAN+rVV10": 11.67, "r²SCAN": 11.71, "PBEsol": 12.58, "LDA": 12.25}, {"member": "Si", "r²SCAN+rVV10": 9.31, "r²SCAN": 9.33, "PBEsol": 10.0, "LDA": 9.75}], "agreement": {"margin": 0.05, "all methods": {"on_each_member's_sign": {"agree": 3, "disagree": 0}, "on_each_pair's_order": {"agree": 3, "disagree": 0}}, "r²SCAN against r²SCAN+rVV10": {"on_each_member's_sign": {"agree": 3, "disagree": 0}, "on_each_pair's_order": {"agree": 3, "disagree": 0}, "mean_difference": 0.02, "mean_absolute_difference_as_percent_of_the_mean_size": 0.2, "mean_absolute_difference_in_changes_between_members_as_percent_of_their_mean_size": 1.7}, "PBEsol against r²SCAN+rVV10": {"on_each_member's_sign": {"agree": 3, "disagree": 0}, "on_each_pair's_order": {"agree": 3, "disagree": 0}, "mean_difference": 0.777, "mean_absolute_difference_as_percent_of_the_mean_size": 7.5, "mean_absolute_difference_in_changes_between_members_as_percent_of_their_mean_size": 9.3}, "LDA against r²SCAN+rVV10": {"on_each_member's_sign": {"agree": 3, "disagree": 0}, "on_each_pair's_order": {"agree": 3, "disagree": 0}, "mean_difference": 0.497, "mean_absolute_difference_as_percent_of_the_mean_size": 4.8, "mean_absolute_difference_in_changes_between_members_as_percent_of_their_mean_size": 5.9}}}, {"quantity": "the wurtzite phase's e33, in C/m²", "methods_and_checks": ["DFT, for one domain at 0 K, from structures that the learned potential PET-MAD proposed. Each functional has its own relaxations. Against measurements, the constants e of stress-free cells in r²SCAN+rVV10 had errors of −13 to +24% (14 values) in AlN and its alloys."], "members": [{"member": "Hf", "r²SCAN+rVV10": 1.71, "r²SCAN": 1.65, "PBEsol": 1.8, "LDA": 1.87}, {"member": "Zr", "r²SCAN+rVV10": 2.09, "r²SCAN": 2.06, "PBEsol": 2.2, "LDA": 2.24}, {"member": "Si", "r²SCAN+rVV10": 1.51, "r²SCAN": 1.46, "PBEsol": 1.6, "LDA": 1.66}], "agreement": {"margin": 0.015, "all methods": {"on_each_member's_sign": {"agree": 3, "disagree": 0}, "on_each_pair's_order": {"agree": 3, "disagree": 0}}, "r²SCAN against r²SCAN+rVV10": {"on_each_member's_sign": {"agree": 3, "disagree": 0}, "on_each_pair's_order": {"agree": 3, "disagree": 0}, "mean_difference": -0.0467, "mean_absolute_difference_as_percent_of_the_mean_size": 2.6, "mean_absolute_difference_in_changes_between_members_as_percent_of_their_mean_size": 5.2}, "PBEsol against r²SCAN+rVV10": {"on_each_member's_sign": {"agree": 3, "disagree": 0}, "on_each_pair's_order": {"agree": 3, "disagree": 0}, "mean_difference": 0.0967, "mean_absolute_difference_as_percent_of_the_mean_size": 5.5, "mean_absolute_difference_in_changes_between_members_as_percent_of_their_mean_size": 3.4}, "LDA against r²SCAN+rVV10": {"on_each_member's_sign": {"agree": 3, "disagree": 0}, "on_each_pair's_order": {"agree": 3, "disagree": 0}, "mean_difference": 0.153, "mean_absolute_difference_as_percent_of_the_mean_size": 8.7, "mean_absolute_difference_in_changes_between_members_as_percent_of_their_mean_size": 1.7}}}, {"quantity": "the wurtzite phase's d33 with its plane clamped, in pm/V", "methods_and_checks": ["DFT, for one domain at 0 K, from structures that the learned potential PET-MAD proposed. Each functional has its own relaxations. Against measurements, the constants d of stress-free cells in r²SCAN+rVV10 had errors of −22 to +28% (9 values) in AlN and its alloys."], "members": [{"member": "Hf", "r²SCAN+rVV10": 5.22, "r²SCAN": 5.01, "PBEsol": 6.05, "LDA": 6.03}, {"member": "Zr", "r²SCAN+rVV10": 6.53, "r²SCAN": 6.47, "PBEsol": 7.58, "LDA": 7.37}, {"member": "Si", "r²SCAN+rVV10": 4.04, "r²SCAN": 3.92, "PBEsol": 4.66, "LDA": 4.63}], "agreement": {"margin": 0.05, "all methods": {"on_each_member's_sign": {"agree": 3, "disagree": 0}, "on_each_pair's_order": {"agree": 3, "disagree": 0}}, "r²SCAN against r²SCAN+rVV10": {"on_each_member's_sign": {"agree": 3, "disagree": 0}, "on_each_pair's_order": {"agree": 3, "disagree": 0}, "mean_difference": -0.13, "mean_absolute_difference_as_percent_of_the_mean_size": 2.5, "mean_absolute_difference_in_changes_between_members_as_percent_of_their_mean_size": 6.0}, "PBEsol against r²SCAN+rVV10": {"on_each_member's_sign": {"agree": 3, "disagree": 0}, "on_each_pair's_order": {"agree": 3, "disagree": 0}, "mean_difference": 0.833, "mean_absolute_difference_as_percent_of_the_mean_size": 15.8, "mean_absolute_difference_in_changes_between_members_as_percent_of_their_mean_size": 17.3}, "LDA against r²SCAN+rVV10": {"on_each_member's_sign": {"agree": 3, "disagree": 0}, "on_each_pair's_order": {"agree": 3, "disagree": 0}, "mean_difference": 0.747, "mean_absolute_difference_as_percent_of_the_mean_size": 14.2, "mean_absolute_difference_in_changes_between_members_as_percent_of_their_mean_size": 10.0}}}, {"quantity": "the wurtzite phase's thickness coupling kt², in %", "methods_and_checks": ["DFT, for one domain at 0 K, from structures that the learned potential PET-MAD proposed. Each functional has its own relaxations. Against measurements, the coupling of stress-free cells in r²SCAN+rVV10 had errors of −4 to +94% (7 values) in AlN and its alloys."], "members": [{"member": "Hf", "r²SCAN+rVV10": 9.1, "r²SCAN": 8.5, "PBEsol": 10.3, "LDA": 10.8}, {"member": "Zr", "r²SCAN+rVV10": 11.7, "r²SCAN": 11.4, "PBEsol": 13.0, "LDA": 13.2}, {"member": "Si", "r²SCAN+rVV10": 6.9, "r²SCAN": 6.5, "PBEsol": 7.7, "LDA": 8.2}], "agreement": {"margin": 0.15, "all methods": {"on_each_member's_sign": {"agree": 3, "disagree": 0}, "on_each_pair's_order": {"agree": 3, "disagree": 0}}, "r²SCAN against r²SCAN+rVV10": {"on_each_member's_sign": {"agree": 3, "disagree": 0}, "on_each_pair's_order": {"agree": 3, "disagree": 0}, "mean_difference": -0.433, "mean_absolute_difference_as_percent_of_the_mean_size": 4.7, "mean_absolute_difference_in_changes_between_members_as_percent_of_their_mean_size": 6.3}, "PBEsol against r²SCAN+rVV10": {"on_each_member's_sign": {"agree": 3, "disagree": 0}, "on_each_pair's_order": {"agree": 3, "disagree": 0}, "mean_difference": 1.1, "mean_absolute_difference_as_percent_of_the_mean_size": 11.9, "mean_absolute_difference_in_changes_between_members_as_percent_of_their_mean_size": 10.4}, "LDA against r²SCAN+rVV10": {"on_each_member's_sign": {"agree": 3, "disagree": 0}, "on_each_pair's_order": {"agree": 3, "disagree": 0}, "mean_difference": 1.5, "mean_absolute_difference_as_percent_of_the_mean_size": 16.2, "mean_absolute_difference_in_changes_between_members_as_percent_of_their_mean_size": 8.3}}}, {"quantity": "the wurtzite phase's C33, in GPa", "methods_and_checks": ["DFT, for one domain at 0 K, from structures that the learned potential PET-MAD proposed. Each functional has its own relaxations. Against measurements, the stiffness of stress-free cells in r²SCAN+rVV10 had errors of −16 to +14% (19 values) in AlN and its alloys."], "members": [{"member": "Hf", "r²SCAN+rVV10": 327.0, "r²SCAN": 328.0, "PBEsol": 298.0, "LDA": 311.0}, {"member": "Zr", "r²SCAN+rVV10": 319.0, "r²SCAN": 318.0, "PBEsol": 290.0, "LDA": 305.0}, {"member": "Si", "r²SCAN+rVV10": 374.0, "r²SCAN": 374.0, "PBEsol": 343.0, "LDA": 359.0}], "agreement": {"margin": 1.5, "all methods": {"on_each_member's_sign": {"agree": 3, "disagree": 0}, "on_each_pair's_order": {"agree": 3, "disagree": 0}}, "r²SCAN against r²SCAN+rVV10": {"on_each_member's_sign": {"agree": 3, "disagree": 0}, "on_each_pair's_order": {"agree": 3, "disagree": 0}, "mean_difference": 0.0, "mean_absolute_difference_as_percent_of_the_mean_size": 0.2, "mean_absolute_difference_in_changes_between_members_as_percent_of_their_mean_size": 3.6}, "PBEsol against r²SCAN+rVV10": {"on_each_member's_sign": {"agree": 3, "disagree": 0}, "on_each_pair's_order": {"agree": 3, "disagree": 0}, "mean_difference": -29.7, "mean_absolute_difference_as_percent_of_the_mean_size": 8.7, "mean_absolute_difference_in_changes_between_members_as_percent_of_their_mean_size": 3.6}, "LDA against r²SCAN+rVV10": {"on_each_member's_sign": {"agree": 3, "disagree": 0}, "on_each_pair's_order": {"agree": 3, "disagree": 0}, "mean_difference": -15.0, "mean_absolute_difference_as_percent_of_the_mean_size": 4.4, "mean_absolute_difference_in_changes_between_members_as_percent_of_their_mean_size": 3.6}}}]}